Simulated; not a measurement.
{"formula": "Nb14VPt", "space_group": "P4/mmm", "property": "orbital make-up of the electronic states", "method": {"name": "r²SCAN, with Löwdin's projections of the states", "program": "our DFT code", "known_error": "In our tests on 61 crystals, our DFT code and VASP agreed within 0.05 eV on a centre and 1 point on a share nine times in ten, but another choice of orbitals often changes a share by 10 to 60% of itself, and typically moves a centre by 0.1 eV, or by 0.3 for an early metal's d and 0.7 for a metal's p."}, "notes": ["Our DFT code projects the states on free atoms' orbitals, made orthogonal by Löwdin's method, and our own script averages over energy, so counts and shares are approximate.", "A shell's centre is the mean energy of the middle 80% of its filled states, over all its element's atoms, and its marks are the means around their 10% and 90% points. Its count includes its share of the bonds, so a formally empty shell has one too.", "Energies are from the Fermi level, and states are counted down to −12 eV, or −17 for Nb 4d and V 3d. A shell may have gaps between its marks, so its centre is a mean and needn't be a level. Weight in a distant band can pull a mark far out, and the centre too.", "Densities of states are of both spins, and are converged to about 5%, except beside narrow peaks and in dips. Those at the Fermi level are averaged over about 0.1 eV, so beside a steep edge they take in its tail.", "The rest of the states lies in shells that aren't named, such as most elements' outer s, or in no orbital, as between the atoms. Most metals' empty p shells aren't projected on, so their neighbours' counts and shares take in part of that weight.", "These states are calculated without spin–orbit coupling, which would split Pt 5d.", "The remaining notes are on the crystal's structure and ground state.", "r²SCAN can give a metal moments that are too large, or that the real one lacks, and can choose the wrong order."], "structure": {"cell": {"a": 6.542, "c": 6.545}, "sites": [["Nb", "1a", 0, 0, 0], ["Nb", "1c", 0.5, 0.5, 0], ["Nb", "2e", 0, 0.5, 0.5], ["Nb", "2f", 0, 0.5, 0], ["Nb", "8r", 0.248, 0.248, 0.2514], ["V", "1b", 0, 0, 0.5], ["Pt", "1d", 0.5, 0.5, 0.5]], "relaxed_in": "r²SCAN", "starting_structure": "a calculated one from the Alexandria database"}, "values": {"filled_shells": {"Nb 4d": {"electrons_per_atom": 4.2, "centre_eV": -1.76, "lower_mark_eV": -3.6, "upper_mark_eV": -0.4}, "V 3d": {"electrons_per_atom": 3.8, "centre_eV": -1.38, "lower_mark_eV": -2.8, "upper_mark_eV": -0.3}, "Pt 5d": {"electrons_per_atom": 8.7, "centre_eV": -4.19, "lower_mark_eV": -4.7, "upper_mark_eV": -2.0}}, "states_at_the_fermi_level_per_eV_per_atom": 0.89, "mean_states_per_eV_per_atom_in_ranges_from_the_fermi_level": {"−1.5 to 0 eV": 1.39, "−0.3 to 0 eV": 1.05, "0 to 0.3 eV": 0.79, "0 to 1.5 eV": 0.69}, "shares_at_the_fermi_level_percent": {"Nb 4d": 75, "V 3d": 8, "Pt 5d": 1, "the rest": 16}, "states_at_the_fermi_level_per_eV_per_atom_of_its_element": {"Nb 4d": 0.76, "V 3d": 1.16, "Pt 5d": 0.15}}, "ground_state": {"method": "r²SCAN", "program": "our DFT code", "energy_above_hull_meV_per_atom": 9, "magnetic_order": "antiferromagnetic"}, "notes_on_the_results": {"notes": ["Within 1.5 eV of the Fermi level the density of states, per eV and atom and averaged over about 0.1 eV, is highest (1.75) at −1.30 eV. It stays above half of that from −1.88 to +0.03 eV, which reaches beyond those 1.5 eV. Within 1.5 eV of the Fermi level it is lowest (0.55) at +0.65 eV."]}, "run_times": {"this_property": ["Our DFT code, r²SCAN single point with density of states (32 atoms, 6×6×6 k-mesh, 10×10×10 k-mesh for the density of states, spin-polarised): 5.2 min on 16 vCPUs (AMD EPYC)."]}}